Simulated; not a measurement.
{"what": "Decomposition of CH3N(CH3)CH2CHNCH3 in the gas", "formula": "C5H12N2", "about": "The first step by which one uncharged molecule falls into two, in the gas, which competes with atomic layer deposition. Routes of several steps, chains of radicals, reactions between molecules and those on surfaces weren't searched, and any of them can be far faster. The molecule is a precursor, a co-reactant or a possible by-product of a cycle that deposits a conductor, and may never have been made. Formulas show which atoms are joined, and no multiple bonds.", "method": {"program": "Our DFT code, in Gaussian basis sets, with all electrons and scalar relativity (X2C), but for the values that are marked as in plane waves.", "search": "The learned potential OrbMol-v2 searched each species' shapes, conformers and spins. It also ranked the breaking of every bond outside a ring, and the usual eliminations, in which an atom or group moves through a ring of up to six to another that then leaves. It sought the saddles of up to six with low products. DFT followed the loss of each ligand from a metal, and what the potential found likeliest of the rest. Retro-ene steps, those that break two bonds of a ring, and most within one alkyl group weren't searched.", "structures": "The lowest few forms of each low spin, and the saddles, were relaxed in PBE0-D3(BJ), which also gave the harmonic vibrations. That used x2c-TZVPPall on C and H, and the energies' basis on other atoms.", "energies": "Single points on those structures, each with a search for lower electronic states, in x2c-TZVPPall (quadruple zeta from K on) with added diffuse functions, and with no counterpoise correction. Open shells are unrestricted, and so is a singlet where that lowers it. Each species has the spin that is lowest in ωB97M-V, which is the main method, and a saddle has the molecule's. ωB97M(2) is a double hybrid, which can fail badly for a partly filled d shell.", "CCSD(T)": "On restricted Hartree–Fock orbitals, in x2c-TZVPPall, plus MP2's change on going to x2c-QZVPPall with added diffuse functions. Hf to Hg instead have cc-pwCVTZ-PP and cc-pwCVQZ-PP, with core potentials. The valence is correlated, with any shells just under it. It isn't extrapolated to a complete basis.", "ωB97M-V in PySCF": "A repeat in a second code, PySCF, on the same structures, in def2-TZVPPD, which has core potentials beyond Kr and otherwise no relativity.", "plane_waves": "Four functionals that are used on metals' surfaces are shown for comparison, and enter no rate. They are PAW single points on the same structures and spins, with 10 Å or more between periodic images, and cutoffs centred on 510 or 570 eV. RPBE has no dispersion, and optB88-vdW is close kin to rev-vdW-DF2, so their agreement shows little.", "thermal_terms": "An ideal gas of rigid rotors with unscaled harmonic vibrations, in one conformer. The entropy of modes under about 100 cm⁻¹ is damped by Grimme's formula. All the methods share these terms, and the spin–orbit shift.", "charges_and_bond_orders": "Intrinsic charges come from our DFT code's own form of intrinsic atomic orbitals, and bond orders are Wiberg–Mayer indices in similar orbitals.", "rates": "A channel with a saddle has transition-state theory's rate, with no tunnelling. One without is a rough ceiling, as no path was calculated: the equilibrium constant, times the rate at which its products would rejoin at every collision of hard spheres 5 Å across. That ceiling and kT/h cap every channel. A barrier to rejoining, a change of spin or the need to line up can make the real rate lower by powers of ten. Each is then slowed to 100 Pa of N2 by Lindemann and Hinshelwood's formula, with strong collisions and harmonic states. They're forward rates alone, and an error of 10 kJ/mol changes one 8-fold at 300 °C. The shared entropies' error can be tenfold too, and isn't in the spread."}, "check_against_measurements": "On 36 measured main-group bond enthalpies (nearly all to H, halogens or alkyls, and none of them to Ga or In), ωB97M-V is off by a mean of 10 kJ/mol (3.1%), and passes the marks that were set beforehand. A check on 9 measured activation energies (of β-hydride elimination from alkyls of B, Al and Ga, and of the decay of SiH4, Si2H6 and GeH4) missed its marks, as only 5 gave a saddle in PBE0. With ωB97M-V added for such saddles, 9 of the same cases give one, and ωB97M-V is off by a mean of 10 kJ/mol (6.3%), and most on Si2H6, whose saddle lies under its products. Its changes between like molecules are 83% off, and too few are clear for a verdict. Those had too few cases like this molecule's fastest channel to check it. Against 5 measured rates of silanes' and aluminium alkyls' eliminations at high pressure, the rates were off by a mean factor of 18.1 in ωB97M-V, 19.8 in PBE0-D3(BJ) and 86.0 in r²SCAN-D4. As free-energy barriers, in ωB97M-V, 8 differences between them of over 0.2 eV (0.68 on average) were 29% off, and 100% had the right sign. So ωB97M-V missed our pass mark (tenfold, with differences under 50% off and 85% right in sign). No transition metal's rate was checked, nor the slowing at low pressure.", "searched": {"starts_of_the_molecule": 32, "channels_ranked_by_the_learned_potential": 11, "saddles_sought": 2, "saddles_that_it_found": 1}, "doubts": ["A molecule with a ring or a multiple bond often falls apart fastest by a shift of hydrogen, a retro-ene step or its ring's opening, which the total lacks.", "Some of these results are doubtful; see the notes after them."], "channels": [{"reaction": "CH3N(CH3)CH2CHNCH3 → CH3NCHCH2 + N(CH3)2", "how": "a covalent bond breaks", "products_less_the_molecule": {"enthalpy_at_298_K_kJ_per_mol": {"ωB97M-V": 278.5, "PBE0-D3(BJ)": 261.2, "r²SCAN-D4": 233.8, "ωB97M(2)": 289.5, "CCSD(T)": 283.8, "ωB97M-V in PySCF": 279.0}, "agreement": "They agree on its sign, and span 56 kJ/mol, or 20% of ωB97M-V's.", "the_same_in_plane_waves": {"rev-vdW-DF2": 263.2, "r²SCAN+rVV10": 236.6, "optB88-vdW": 255.4, "RPBE": 213.8}, "PBE0-D3(BJ)_entropy_at_298_K_and_1_bar_J_per_mol_K": 193}, "ceiling_on_the_forward_rate_at_300_°C": {"log10_per_s_in_100_Pa_of_N2": {"ωB97M-V": -5.3, "PBE0-D3(BJ)": -3.7, "r²SCAN-D4": -1.2, "ωB97M(2)": -6.3, "CCSD(T)": -5.8}, "in_ωB97M-V": {"at_high_pressure": {"log10_per_s": -5.3, "Arrhenius_energy_kJ_per_mol": 279, "log10_of_the_prefactor_per_s": 20.1}, "log10_of_the_share_of_10_Pa_of_this_reactant_that_this_step_alone_would_split_at_equilibrium": -5.6}}}, {"reaction": "CH3N(CH3)CH2CHNCH3 → CH3N(CH3)CH2CHN + CH3", "how": "a covalent bond breaks", "products_less_the_molecule": {"enthalpy_at_298_K_kJ_per_mol": {"ωB97M-V": 311.3, "PBE0-D3(BJ)": 303.0, "r²SCAN-D4": 274.4, "ωB97M(2)": 315.8, "CCSD(T)": 307.2, "ωB97M-V in PySCF": 311.9}, "agreement": "They agree on its sign, and span 41 kJ/mol, or 13% of ωB97M-V's.", "the_same_in_plane_waves": {"rev-vdW-DF2": 302.0, "r²SCAN+rVV10": 276.1, "optB88-vdW": 292.2, "RPBE": 270.3}, "PBE0-D3(BJ)_entropy_at_298_K_and_1_bar_J_per_mol_K": 162}, "ceiling_on_the_forward_rate_at_300_°C": {"log10_per_s_in_100_Pa_of_N2": {"ωB97M-V": -9.7, "PBE0-D3(BJ)": -8.9, "r²SCAN-D4": -6.3, "ωB97M(2)": -10.1, "CCSD(T)": -9.3}, "in_ωB97M-V": {"at_high_pressure": {"log10_per_s": -9.7, "Arrhenius_energy_kJ_per_mol": 314, "log10_of_the_prefactor_per_s": 18.9}, "log10_of_the_share_of_10_Pa_of_this_reactant_that_this_step_alone_would_split_at_equilibrium": -7.8}}}, {"reaction": "CH3N(CH3)CH2CHNCH3 → HN(CH3)2 + CH2CHNCH2", "how": "H moves from C to N through a ring of 6 atoms, and the bond between that N and C breaks", "products_less_the_molecule": {"enthalpy_at_298_K_kJ_per_mol": {"ωB97M-V": 84.4, "PBE0-D3(BJ)": 91.0, "r²SCAN-D4": 81.8, "ωB97M(2)": 86.5, "CCSD(T)": 80.1, "ωB97M-V in PySCF": 85.2}, "agreement": "They agree on its sign, and span 11 kJ/mol, or 13% of ωB97M-V's.", "the_same_in_plane_waves": {"rev-vdW-DF2": 78.2, "r²SCAN+rVV10": 84.9, "optB88-vdW": 74.9, "RPBE": 43.5}, "PBE0-D3(BJ)_entropy_at_298_K_and_1_bar_J_per_mol_K": 170}, "saddle": {"notes": "It's the lowest of 16 tries with the learned potential, refined in PBE0-D3(BJ). Only the potential's own saddle, which lies close by, was followed downhill to both sides.", "over_the_molecule": {"enthalpy_at_298_K_kJ_per_mol": {"ωB97M-V": 311.2, "PBE0-D3(BJ)": 291.4, "r²SCAN-D4": 277.7, "ωB97M(2)": 309.8, "CCSD(T)": 303.6, "ωB97M-V in PySCF": 311.4}, "agreement": "They agree on its sign, and span 34 kJ/mol, or 11% of ωB97M-V's.", "the_same_in_plane_waves": {"rev-vdW-DF2": 259.3, "r²SCAN+rVV10": 275.8, "optB88-vdW": 265.7, "RPBE": 279.9}, "PBE0-D3(BJ)_entropy_at_298_K_and_1_bar_J_per_mol_K": -23}, "in_PBE0-D3(BJ)": {"imaginary_wavenumber_cm⁻¹": 1508, "breaking": [{"bond": "C–H", "length_Å": 1.51, "PBE0_order": 0.41}, {"bond": "C–N", "length_Å": 1.514, "PBE0_order": 0.91}], "forming": [{"bond": "N–H", "length_Å": 1.338, "PBE0_order": 0.43}], "atoms_Å": "C 0.000 0.000 0.000; H -1.139 0.956 -0.258; H 0.349 0.390 0.971; H -0.157 -1.075 -0.049; N 0.392 0.624 -1.133; C 0.684 1.903 -1.043; H 0.958 2.285 -0.037; C -0.504 2.608 -1.620; H -0.481 3.698 -1.540; H -0.700 2.303 -2.647; N -1.636 2.094 -0.757; C -1.969 2.985 0.342; H -2.481 3.883 -0.019; H -1.055 3.276 0.856; H -2.616 2.466 1.052; C -2.805 1.668 -1.507; H -3.525 1.204 -0.830; H -3.282 2.513 -2.014; H -2.496 0.931 -2.248"}}, "forward_rate_at_300_°C": {"log10_per_s_in_100_Pa_of_N2": {"ωB97M-V": -16.4, "PBE0-D3(BJ)": -14.6, "r²SCAN-D4": -13.3, "ωB97M(2)": -16.3, "CCSD(T)": -15.7}, "in_ωB97M-V": {"at_high_pressure": {"log10_per_s": -16.4, "Arrhenius_energy_kJ_per_mol": 318, "log10_of_the_prefactor_per_s": 12.6}, "log10_of_the_share_of_10_Pa_of_this_reactant_that_this_step_alone_would_split_at_equilibrium": 0.0}}}, {"reaction": "CH3N(CH3)CH2CHNCH3 → HN(CH3)2 + CH3NCCH2", "how": "an elimination", "products_less_the_molecule": {"enthalpy_at_298_K_kJ_per_mol": {"ωB97M-V": 94.8, "PBE0-D3(BJ)": 98.4, "r²SCAN-D4": 86.0, "ωB97M(2)": 100.1, "CCSD(T)": 101.2, "ωB97M-V in PySCF": 95.6}, "agreement": "They agree on its sign, and span 15 kJ/mol, or 16% of ωB97M-V's.", "the_same_in_plane_waves": {"rev-vdW-DF2": 86.1, "r²SCAN+rVV10": 89.7, "optB88-vdW": 83.7, "RPBE": 47.8}, "PBE0-D3(BJ)_entropy_at_298_K_and_1_bar_J_per_mol_K": 179}, "saddle": "In 48 tries the learned potential found no saddle that joins these, which doesn't show that there is none. It has no rate."}], "these_channels_together": {"conditions": "10 Pa of the vapour in 100 Pa of N2. In ωB97M-V at 300 °C the fastest is CH3N(CH3)CH2CHNCH3 → CH3NCHCH2 + N(CH3)2, which has only a ceiling. It's for single molecules, with no oligomer counted.", "fastest_of_them_at_300_°C": "the same in every method", "log10_of_the_ceiling_on_the_forward_rate_per_s": {"100 °C": {"ωB97M-V": -18.9, "PBE0-D3(BJ)": -16.5, "r²SCAN-D4": -12.6, "ωB97M(2)": -20.4, "CCSD(T)": -19.6}, "200 °C": {"ωB97M-V": -10.7, "PBE0-D3(BJ)": -8.8, "r²SCAN-D4": -5.7, "ωB97M(2)": -11.9, "CCSD(T)": -11.2}, "300 °C": {"ωB97M-V": -5.3, "PBE0-D3(BJ)": -3.7, "r²SCAN-D4": -1.2, "ωB97M(2)": -6.3, "CCSD(T)": -5.8}, "400 °C": {"ωB97M-V": -1.5, "PBE0-D3(BJ)": -0.2, "r²SCAN-D4": 1.8, "ωB97M(2)": -2.4, "CCSD(T)": -1.9}}, "spread_across_methods_in_powers_of_ten": {"100 °C": 7.8, "200 °C": 6.1, "300 °C": 5.1, "400 °C": 4.2}, "°C_at_which_the_ceiling_on_the_forward_rate_reaches_0.01_per_s": {"ωB97M-V": 385, "PBE0-D3(BJ)": 345, "r²SCAN-D4": 280, "ωB97M(2)": 410, "CCSD(T)": 400}, "°C_at_which_CH3N(CH3)CH2CHNCH3 → CH3NCHCH2 + N(CH3)2_alone_would_split_1%_of_10_Pa_of_its_reactant_at_equilibrium": {"ωB97M-V": 520, "PBE0-D3(BJ)": 475, "r²SCAN-D4": 395, "ωB97M(2)": 555, "CCSD(T)": 535}}, "species": [{"species": "CH3N(CH3)CH2CHNCH3", "spin_in_ωB97M-V": "singlet", "in_PBE0-D3(BJ)": {"bond_lengths_Å": {"C–H": [1.09, 1.1], "C–N": [1.26, 1.44, 1.45], "C–C": [1.5]}, "dipole_moment_D": 0.95, "highest_filled_level_eV": -6.4, "orbital_gap_eV": 6.22, "zero_point_energy_kJ_per_mol": 447.1, "entropy_at_298_K_J_per_mol_K": 381, "atoms_Å": "C 0.000 0.000 0.000; H -0.112 -0.144 1.083; H 1.065 0.029 -0.244; H -0.417 -0.866 -0.520; N -0.631 1.196 -0.491; C -1.210 1.944 0.340; H -1.261 1.700 1.412; C -1.862 3.228 -0.058; H -1.249 4.050 0.330; H -1.861 3.305 -1.157; N -3.183 3.354 0.521; C -3.687 4.702 0.406; H -3.813 5.024 -0.642; H -3.003 5.398 0.896; H -4.657 4.775 0.900; C -4.106 2.402 -0.056; H -5.069 2.469 0.453; H -4.271 2.574 -1.134; H -3.727 1.387 0.066"}}, {"species": "CH3NCHCH2", "spin_in_ωB97M-V": "doublet", "in_PBE0-D3(BJ)": {"bond_lengths_Å": {"C–H": [1.08, 1.09, 1.1], "C–C": [1.39], "C–N": [1.31, 1.43]}, "atoms_Å": "C 0.000 0.000 0.000; H 0.570 -0.540 0.744; H 0.524 0.525 -0.787; C -1.385 0.010 0.068; H -1.939 0.566 -0.700; N -2.029 -0.619 1.014; C -3.458 -0.543 0.990; H -3.863 0.050 0.159; H -3.872 -1.555 0.938; H -3.812 -0.119 1.935"}}, {"species": "N(CH3)2", "spin_in_ωB97M-V": "doublet", "in_PBE0-D3(BJ)": {"bond_lengths_Å": {"C–H": [1.09, 1.1], "C–N": [1.43]}, "atoms_Å": "C 0.000 0.000 0.000; H 0.303 0.885 -0.580; H 0.842 -0.690 0.051; H -0.813 -0.475 -0.570; N -0.434 0.366 1.310; C -1.540 1.269 1.267; H -2.394 0.826 0.733; H -1.858 1.538 2.274; H -1.280 2.189 0.720"}}, {"species": "CH3", "spin_in_ωB97M-V": "doublet", "in_PBE0-D3(BJ)": {"bond_lengths_Å": {"C–H": [1.08]}, "atoms_Å": "C 0.000 0.000 0.000; H 0.208 0.568 0.894; H -0.318 -1.029 0.076; H 0.110 0.460 -0.970"}}, {"species": "CH3N(CH3)CH2CHN", "spin_in_ωB97M-V": "doublet", "in_PBE0-D3(BJ)": {"bond_lengths_Å": {"C–H": [1.09, 1.1], "C–N": [1.23, 1.42, 1.44], "C–C": [1.54]}, "atoms_Å": "C 0.000 0.000 0.000; H 0.538 0.079 -0.946; H -0.891 -0.607 -0.165; H -0.319 1.009 0.304; N 0.838 -0.639 0.988; C 0.154 -0.839 2.244; H 0.804 -1.374 2.938; H -0.154 0.108 2.714; H -0.738 -1.446 2.077; C 2.120 -0.037 1.125; H 2.628 -0.025 0.155; H 2.741 -0.639 1.797; C 2.191 1.407 1.660; H 3.221 1.796 1.734; N 1.249 2.132 1.996"}}, {"species": "CH2CHNCH2", "spin_in_ωB97M-V": "singlet", "in_PBE0-D3(BJ)": {"bond_lengths_Å": {"C–H": [1.08, 1.09, 1.1], "C–C": [1.33], "C–N": [1.27, 1.39]}, "atoms_Å": "C 0.000 0.000 0.000; H -0.726 -0.466 -0.652; H -0.049 -0.203 1.062; C 0.936 0.808 -0.485; H 0.997 1.022 -1.555; N 1.873 1.411 0.350; C 2.735 2.168 -0.186; H 3.480 2.653 0.440; H 2.770 2.363 -1.265"}}, {"species": "HN(CH3)2", "spin_in_ωB97M-V": "singlet", "in_PBE0-D3(BJ)": {"bond_lengths_Å": {"C–H": [1.09, 1.1], "C–N": [1.45], "N–H": [1.01]}, "atoms_Å": "C 0.000 0.000 0.000; H -0.868 -0.658 0.091; H -0.229 0.743 -0.765; H 0.844 -0.614 -0.354; N 0.241 0.653 1.266; H 0.952 1.363 1.157; C 0.626 -0.271 2.308; H 1.496 -0.897 2.051; H -0.209 -0.944 2.522; H 0.853 0.274 3.225"}}, {"species": "CH3NCCH2", "spin_in_ωB97M-V": "singlet", "in_PBE0-D3(BJ)": {"bond_lengths_Å": {"C–H": [1.08, 1.09], "C–C": [1.31], "C–N": [1.21, 1.45]}, "atoms_Å": "C 0.000 0.000 0.000; H -0.003 0.188 -1.064; H 0.878 -0.429 0.461; C -1.052 0.285 0.723; N -2.053 0.473 1.378; C -2.356 1.715 2.056; H -3.309 2.093 1.684; H -2.479 1.511 3.121; H -1.584 2.476 1.918"}}], "relaxed_again_in_plane_waves": {"method": "From the same search, relaxed in rev-vdW-DF2 with the spin held, and with vibrations by finite differences. Its entropy is harmonic, at 1 bar, with softer modes raised to 50 cm⁻¹.", "species": [{"species": "CH3N(CH3)CH2CHNCH3", "in_rev-vdW-DF2": {"spin": "singlet", "entropy_at_298_K_J_per_mol_K": 383, "wavenumbers_cm⁻¹_(imaginary_as_negative)": "63 83 145 210 249 257 291 331 362 373 471 558 818 863 963 1012 1026 1033 1068 1084 1098 1118 1152 1162 1246 1256 1305 1348 1385 1392 1412 1424 1428 1430 1443 1445 1446 1459 1693 2812 2820 2839 2861 2876 2932 2970 2976 2977 2994 3016 3022"}}]}, "notes_on_the_results": {"doubts": ["The total lacks CH3N(CH3)CH2CHNCH3 → HN(CH3)2 + CH3NCCH2, which has no rate but may be faster."]}, "run_times": ["search over shapes, conformers and spins, with the learned potential OrbMol-v2, 8 runs (4 to 19 atoms): 13 to 55 s each on 4 vCPUs (AMD EPYC).", "rev-vdW-DF2 relaxations and vibrations in plane waves, in our DFT code (19 atoms): 1,722 s on 8 vCPUs (AMD EPYC).", "single points in four functionals in plane waves, in our DFT code, in which at least one calculation stopped for want of memory, 2 runs (19 atoms): 49 to 92 s each on 8 vCPUs (AMD EPYC).", "single points in four functionals in plane waves, in our DFT code, 2 runs (19 atoms): 130 to 133 s each on 16 vCPUs (AMD EPYC).", "PBE0-D3(BJ) relaxations and vibrations, in our DFT code (19 atoms): 53 s on 8 vCPUs (AMD EPYC).", "single points in four functionals, with PBE0's charges and bond orders, in our DFT code, 2 runs (19 atoms): 49 to 105 s each on 8 vCPUs (AMD EPYC).", "survey of the ways to fall apart, with the learned potential OrbMol-v2 (19 atoms): 44 s on 4 vCPUs (AMD EPYC).", "CCSD(T) in a triple-zeta basis, and MP2 in a quadruple-zeta one, in our DFT code, 3 runs (15 to 19 atoms): 186 to 409 s each on 16 vCPUs (AMD EPYC).", "PBE0-D3(BJ) relaxations and vibrations, in our DFT code, 7 runs (4 to 15 atoms): 8 to 210 s each on 4 vCPUs (AMD EPYC).", "single points in four functionals, with PBE0's charges and bond orders, in our DFT code, 7 runs (4 to 15 atoms): 8 to 89 s each on 4 vCPUs (AMD EPYC).", "CCSD(T) in a triple-zeta basis, and MP2 in a quadruple-zeta one, in our DFT code, 5 runs (9 to 10 atoms): 8 to 83 s each on 8 vCPUs (AMD EPYC).", "single points in four functionals in plane waves, in our DFT code, 8 runs (4 to 19 atoms): 61 to 198 s each on 8 vCPUs (AMD EPYC).", "CCSD(T) in a triple-zeta basis, and MP2 in a quadruple-zeta one, in our DFT code (4 atoms): 4 s on 4 vCPUs (AMD EPYC).", "search for a saddle point, with the learned potential OrbMol-v2, 2 runs (19 atoms): 275 to 532 s each on 4 vCPUs (AMD EPYC).", "PBE0-D3(BJ) saddle search and vibrations, in our DFT code (19 atoms): 95 s on 8 vCPUs (AMD EPYC)."]}